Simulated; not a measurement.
{"material": "amorphous W₅₀N₃₉Si₁₁", "nominal_atomic_percent": {"N": 39.0, "Si": 11.0, "W": 50.0}, "how_its_cells_were_made": "The learned potential PET-MAD-S 1.6 cooled 6 melts of about 100 atoms (starting temperature 3400 to 4000 K) at 75 to 87 K/ps, with its pressure corrected to DFT's, to 45% of their starting temperature, and then to 300 K in a few ps. VASP, in r²SCAN at one k-point, without spin, then relaxed each glass's atoms and volume at 0 K. Springs keep nitrogen atoms from pairing while a cell is hot, so a real melt might lose that nitrogen as gas. So fast a quench leaves more disorder than a real glass has, and the composition may really crystallise or unmix. A quench can leave far fewer Si–N bonds than a sputtered film has.", "cells": 6, "density": {"method": "The volume that VASP's r²SCAN gave after the learned potential's quench.", "known_error": "Against 31 measured amorphous metals it was 3% high on average, and its root-mean-square error in a change was 9%.", "g_per_cm3": 12.8}, "resistivity": {"method": "Calculated by the Kubo–Greenwood formula, in r²SCAN without spin, by our plane-wave PAW DFT code, at 500 eV on a shifted 3×3×3 mesh. The formula's delta function is broadened to a half-width of 0.1 eV at 1/e of its height. The cells' conductivities are averaged over the axes and then over the cells. The structure is VASP's relaxed one, with no thermal motion, so the temperature enters only by the Fermi function. Spin–orbit coupling, localisation beyond the cell, and a real sample's impurities, voids and surfaces are left out.", "known_error": "It narrowly missed our bar on 93 measured amorphous metals with under 40% of Mn, Fe and Co. It was about 10% low on average, and the root-mean-square error of the logarithm was 26% (32% among films), against 53% for one constant. By a split made afterwards, the 71 that are based on transition metals give 21% against 28%, with 83% of clearly different pairs in the right order, where our bar is 85%. All ten that measure over 300 µΩ cm came out at 0.4 to 0.7 of that. Only one of the 93 held nitrogen, and none was a boride or phosphide of an early transition metal.", "numerical_tests": "In tests on other cells, a 4×4×4 mesh moved seven resistivities by −2 to +7%. In PBEsol, 200 atoms moved three glasses' by about 1%, and raised a better conductor's by 19%. Our own sum on VASP's matrix elements agreed within 3% in three cells, in r²SCAN and PBEsol.", "cautions": ["Some of these results are doubtful; see the notes after them."], "at_300_k_microohm_cm": 324.0, "its_standard_error_over_the_cells": 30.0, "by_cell_microohm_cm": {"1": 451.0, "2": 311.0, "3": 278.0, "4": 281.0, "5": 279.0, "6": 427.0}, "at_other_broadenings_microohm_cm": {"0.05 eV": 386.0, "0.2 eV": 293.0, "0.4 eV": 262.0}, "notes_on_the_results": {"cautions": ["In cells 1, 2, 3, 4, 5 and 6, the program found no broadening at which the conductivity is level at 300 K.", "The ten checked alloys that were calculated at over 200 µΩ cm came out at 0.5 to 1.4 of their measured values, and mostly too low."]}}, "thermal_conductivity": {"method": "The electrons' part is from the same Kubo–Greenwood sums, in r²SCAN without spin, by our plane-wave PAW DFT code. The vibrations' part is by the harmonic theory of Allen and Feldman, in r²SCAN without spin, by our plane-wave PAW DFT code. That relaxed the atoms of cells 1 and 2 again, and found the force constants by perturbation theory, at 500 eV and Γ with the levels smeared by 0.2 eV. They were interpolated to 4×4×4 wavevectors, and the theory's delta function was given a standard deviation of 0.75 to 0.76 meV. The structure is frozen at every temperature. Anharmonicity and the long free paths of sound waves are left out.", "known_error": "It failed our check on 17 totals from laboratories, with a root-mean-square error of the logarithm of 44%, against 42% for a guess from one resistivity for all. Without one paper's three Fe–Sn films, whose values are indirect, those are 27 and 39%. By a split made afterwards, the seven non-magnetic ones, all bulk glasses of Zr or Pd, give 9 and 15%, but are too few to judge by. The electrons' part has the resistivity's error. In five non-magnetic glasses the vibrations' part was 0.4 to 0.8 of what the measured total leaves after the Wiedemann–Franz law. Only room temperature was compared.", "total_at_300_k_w_per_m_k": 2.78, "electrons_part_at_300_k_w_per_m_k": 2.32, "their_lorenz_number_v2_per_k2": 2.51e-08, "vibrations_part_at_300_k_w_per_m_k": 0.45, "total_by_temperature_w_per_m_k": {"100 K": 1.09, "150 K": 1.53, "200 K": 1.94, "250 K": 2.36, "300 K": 2.78, "400 K": 3.62, "500 K": 4.49, "600 K": 5.39}}, "thermopower": {"method": "The same Kubo–Greenwood sums, in r²SCAN without spin, by our plane-wave PAW DFT code.", "known_error": "It isn't converged in the mesh or the broadening, and halving or doubling that flipped its sign in about a third of 270 alloys. In three papers' nine glasses, eight of them based on Ca or Ga, its sign was right, and its root-mean-square error was 4 µV/K, against 6 for guessing zero. It didn't follow their changes with composition.", "at_300_k_microvolt_per_k": 0.8, "its_standard_error_over_the_cells": 3.0, "at_other_broadenings_microvolt_per_k": {"0.05 eV": -4.9, "0.2 eV": 0.1}}, "density_of_states": {"method": "Our sums over the same levels, in r²SCAN without spin, by our plane-wave PAW DFT code, each broadened by exp(−x²/s²) with s = 0.15 eV, and counting both spins.", "known_error": "It wasn't checked against measurements. A measured Sommerfeld coefficient is larger than the bare one, by the electrons' coupling to vibrations and spins.", "at_the_fermi_level_per_ev_and_atom": 0.34, "bare_sommerfeld_coefficient_mj_per_k2_and_mole_of_atoms": 0.81, "by_depth_below_the_fermi_level_per_ev_and_atom": {"0.5 eV": 0.43, "1 eV": 0.44, "1.5 eV": 0.51, "2 eV": 0.53, "2.5 eV": 0.54, "3 eV": 0.54, "3.5 eV": 0.53, "4 eV": 0.53, "4.5 eV": 0.55, "5 eV": 0.54, "5.5 eV": 0.55, "6 eV": 0.57, "6.5 eV": 0.6, "7 eV": 0.6, "7.5 eV": 0.55, "8 eV": 0.44}}, "thermodynamics": {"method": "Our harmonic sums over the modes of cells 1 and 2, in r²SCAN without spin, by our plane-wave PAW DFT code, at constant volume and with no part for electrons or spins.", "known_error": "They weren't checked against measurements. They leave out anharmonicity, expansion, the glass transition and the configurational entropy.", "heat_capacity_j_per_g_k": {"100 K": 0.0998, "150 K": 0.135, "200 K": 0.161, "250 K": 0.181, "300 K": 0.195, "400 K": 0.214, "500 K": 0.224, "600 K": 0.231}, "vibrational_entropy_at_300_k_j_per_k_and_mole_of_atoms": 23.5, "zero_point_energy_mev_per_atom": 61.4}, "run_times": ["r²SCAN ground state and Kubo–Greenwood sums in our DFT code, 6 runs (98 to 102 atoms): 132 to 163 s each on 16 vCPUs (AMD EPYC).", "r²SCAN relaxation, perturbation theory and Allen–Feldman sums in our DFT code, 2 runs (98 to 102 atoms): 438 to 528 s each on 16 vCPUs (AMD EPYC)."]}